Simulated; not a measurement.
{"formula": "CaCu", "space_group": "Pnma", "property": "electric field gradients and quadrupole couplings", "method": {"name": "r²SCAN", "program": "dft", "known_error": "In our tests on 74 crystals, 83 quadrupole couplings of various elements lay typically 10% from the measured ones, and within 25% four times in five, though small ones can be far off."}, "notes": ["The gradients are for atoms at rest. Vzz is the tensor's principal value of largest size. A coupling is the size of eQVzz/h, for the isotope's tabulated quadrupole moment Q (Stone, IAEA, INDC(NDS)-0833, 2021).", "The remaining notes are on the crystal's structure and ground state.", "A crystal with this formula and space group has been made, but this one began from another, predicted structure, and needn't have the same arrangement of atoms."], "caution": "Some of these results are doubtful; see the notes after them.", "values": {"sites": {"Ca": {"Vzz_1e21_V_per_m2": -1.91, "asymmetry": 0.6, "isotope": "43Ca", "quadrupole_coupling_size_MHz": 1.88, "highest_NQR_line_MHz": 0.388}, "Cu": {"Vzz_1e21_V_per_m2": -3.05, "asymmetry": 0.95, "Vzz_axis": "along b", "isotope": "63Cu", "quadrupole_coupling_size_MHz": 16.2, "highest_NQR_line_MHz": 9.27}}}, "structure": {"cell": {"a": 7.74, "b": 4.221, "c": 5.772}, "sites": [["Ca", "4c", 0.1797, 0.25, 0.1234], ["Cu", "4c", 0.0281, 0.25, 0.6]], "relaxed_in": "r²SCAN", "starting_structure": "a calculated one from the Open Quantum Materials Database"}, "ground_state": {"method": "r²SCAN", "program": "dft", "energy_above_hull_meV_per_atom": 0, "magnetic_order": "none"}, "notes_on_the_results": {"notes": ["By Löwdin's projections, Cu's d orbitals hold 9.79 electrons, and dxy + dx²−y² − (dxz + dyz)/2 − dz² is +0.01, with z along the axis of Vzz. These counts move charge from anions to cations, so they compare only between sites with like neighbours, and to about 0.03 electron. A positive imbalance makes Vzz more positive, but uneven p orbitals, which aren't counted, often outweigh it.", "At Ca, a coarser mesh of k-points may change the gradient by up to a quarter, or by 0.04 × 10²¹ V/m² where it is small.", "Where the asymmetry is near 1, Vzz's sign and axis say little."]}, "run_times": {"this_property": ["r²SCAN single point with electric field gradients, 2 runs (8 atoms): 25 s (960 k-points) and 35 s (2,156 k-points) on 16 vCPUs (Intel Xeon).", "r²SCAN single point (8 atoms, 480 k-points): 58 s on 4 vCPUs (Intel Xeon).", "Together these used 20 vCPU-minutes."]}}